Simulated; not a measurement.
{"formula": "Cs3Sr2PaO6", "space_group": "C2/m", "property": "band gap", "method": {"name": "HSE06, without phonons or spin–orbit coupling, but for the values that name the coupling", "program": "dft", "known_error": "In our three tests on gaps that end in an empty f level, HSE06 without spin–orbit coupling lay 0 to 1.1 eV above the measured optical gap."}, "notes": ["The change that spin–orbit coupling makes to the gap is from HSE06 made self-consistent with it.", "Coordinates of k are in the reciprocal axes of the conventional cell.", "The remaining notes are on the crystal's structure and ground state.", "Few compounds of Pa have been made, so a missing competing phase is likelier than usual."], "values": {"band_gap_eV": 4.26, "gap_type": "indirect, but nearly direct", "valence_top_at": "zone-boundary point k = (0, 1, 0)", "conduction_bottom_at": "zone-boundary point k = (0.5, 0.5, −0.5)", "least_direct_gap_eV": 4.27, "least_direct_gap_at": "zone-boundary point k = (0.5, 0.5, −0.5)", "band_gap_with_spin_orbit_eV": 3.97, "least_direct_gap_with_spin_orbit_eV": 3.99}, "structure": {"cell": {"a": 6.434, "b": 11.139, "c": 7.18, "beta": 107.18}, "sites": [["Cs", "2a", 0, 0, 0], ["Cs", "4g", 0, 0.3306, 0], ["Sr", "4h", 0, 0.1666, 0.5], ["Pa", "2d", 0, 0.5, 0.5], ["O", "4i", 0.2666, 0, 0.6749], ["O", "8j", 0.2029, 0.3544, 0.671]], "relaxed_in": "r²SCAN", "starting_structure": "a calculated one from the Alexandria database"}, "ground_state": {"method": "r²SCAN", "program": "dft", "energy_above_hull_meV_per_atom": 0, "band_gap_eV": 3.28, "band_gap_with_spin_orbit_eV": 3.01, "magnetic_order": "none"}, "run_times": {"this_property": ["HSE06 single point with band energies, 2 runs (12 atoms): 24 s (18 k-points, bands at 2 k-points) and 98 s (3×3×3 k-mesh, bands at 7 k-points) on 16 vCPUs.", "HSE06+SOC single point with band energies (12 atoms, 18 k-points, bands at 2 k-points): 5.4 min on 16 vCPUs (Intel Xeon).", "Together these used 2.0 vCPU-hours."]}}